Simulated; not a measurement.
{"formula": "Sr4OF6", "space_group": "P4_2/nmc", "property": "Seebeck coefficient against doping and temperature", "of": {"carriers": "electrons"}, "method": {"name": "Boltzmann equation at a constant relaxation time, on r²SCAN's bands with spin–orbit coupling", "program": "The DFT code and BoltzTraP2 26.3.1", "known_error": "In our only tests with gaps over 1 eV in r²SCAN, on three oxides and TiCoSb, whose gaps reach 2.2 eV, it fell short of all 14 measured coefficients, typically by a third. Our checks add no k-points between the lines that a note describes, so a value can occasionally be off by several times what they show, above all where many bands cross near an edge, as in a supercell."}, "notes": ["Each mass is that of one parabolic band with as many electrons and the same conductivity or Seebeck coefficient.", "The values without an axis are for grains of all orientations side by side.", "While one sign of carrier conducts, the coefficient depends on how the relaxation time changes with energy, and not on its length. The second set of values has scattering in proportion to the density of states, which in doped crystals missed measurements by more, nearly always falling short, and sometimes had the wrong sign.", "The highest power factor is sought among the dopings of 10¹⁷ to 10²¹ per cm³ that give the coefficient the carriers' own sign, and leave the Fermi level within 0.5 eV of the gap.", "Doping only moves the Fermi level in the static crystal's bands, which is crude at 10²¹ per cm³. Phonon drag and polarons are left out, and whether the crystal can be so doped or so heated isn't calculated.", "The remaining notes are on the crystal's structure and ground state.", "The gap of a halide in r²SCAN is typically 25 to 35% too narrow, by our tests."], "caution": "Some of these results are doubtful; see the notes after them.", "values": {"net_doping_per_cm3": [1e+18, 1e+19, 1e+20, 1e+21], "seebeck_coefficient_microvolt_per_K": {"300 K": [-418, -226, -76, null], "600 K": [-508, -312, -135, null], "900 K": [-562, -365, -178, null]}, "seebeck_coefficient_with_scattering_by_density_of_states_microvolt_per_K": {"300 K": [-373, -185, -50, null], "600 K": [-461, -266, -97, null], "900 K": [-512, -315, -134, null]}, "seebeck_coefficient_by_axis_microvolt_per_K": {"a": {"300 K": [-418, -226, -75, null], "600 K": [-508, -312, -134, null], "900 K": [-561, -363, -177, null]}, "c": {"300 K": [-419, -227, -77, null], "600 K": [-510, -314, -136, null], "900 K": [-564, -367, -181, null]}}, "conductivity_over_relaxation_time_1e18_per_ohm_m_s": {"300 K": [0.05, 0.5, 4.8, null], "600 K": [0.048, 0.48, 4.7, null], "900 K": [0.047, 0.47, 4.6, null]}, "conductivity_over_relaxation_time_by_axis_1e18_per_ohm_m_s": {"a": {"300 K": [0.048, 0.48, 4.6, null], "600 K": [0.046, 0.46, 4.5, null], "900 K": [0.045, 0.45, 4.4, null]}, "c": {"300 K": [0.053, 0.53, 5.2, null], "600 K": [0.052, 0.52, 5.1, null], "900 K": [0.051, 0.51, 5.0, null]}}, "fermi_level_above_the_conduction_band_bottom_eV": {"300 K": [-0.06, 0.01, 0.13, null], "600 K": [-0.18, -0.05, 0.12, null], "900 K": [-0.31, -0.13, 0.09, null]}, "conductivity_mass_in_electron_masses": {"300 K": [0.57, 0.57, 0.59, null], "600 K": [0.58, 0.58, 0.6, null], "900 K": [0.6, 0.6, 0.62, null]}, "seebeck_mass_in_electron_masses": {"300 K": [0.56, 0.56, 0.57, null], "600 K": [0.56, 0.56, 0.57, null], "900 K": [0.57, 0.57, 0.57, null]}, "highest_power_factor_over_relaxation_time_1e10_W_per_m_K2_s": {"300 K": 3.1, "600 K": 8.6, "900 K": 15}, "doping_at_that_power_factor_per_cm3": {"300 K": 4e+19, "600 K": 1e+20, "900 K": 2e+20}, "seebeck_coefficient_at_that_power_factor_microvolt_per_K": {"300 K": -131, "600 K": -132, "900 K": -138}, "gap_of_these_bands_eV": 4.37}, "structure": {"origin_choice": 2, "cell": {"a": 8.14, "c": 5.828}, "sites": [["Sr", "8g", 0.25, 0.0051, 0.046], ["O", "2a", 0.75, 0.25, 0.75], ["F", "4d", 0.25, 0.25, 0.2927], ["F", "8f", 0.5306, 0.4694, 0.25]], "relaxed_in": "r²SCAN", "starting_structure": "a calculated one from the Open Quantum Materials Database"}, "ground_state": {"method": "r²SCAN", "program": "dft", "energy_above_hull_meV_per_atom": 36, "magnetic_order": "none"}, "notes_on_the_results": {"notes": ["The bands have a gap of 4.37 eV, against a gap of 4.37 eV without spin–orbit coupling.", "Within 0.3 eV of their bottom, the conduction bands have minima at Γ (one valley).", "The sums count the calculated bands' states within 1.2 eV of the band edges, with BoltzTraP2's limit on the Fermi function's argument (fd._FD_XMAX) set to 60. For the second set, our script finds the mean squared velocity at each energy in bins of 0.005 meV, on up to eight randomly shifted k-meshes.", "BoltzTraP2 interpolated the bands from 202 k-points that symmetry leaves distinct, and misses further points near the edges by about 1 meV. The crystal's lattice planes lie up to 8.1 Å apart, so each k-point near a band edge was put on a line of 20 across the zone, at right angles to those planes. As a check, the sums were repeated with lines of half as many, with other random shifts. That changes the given tables of Seebeck coefficients and conductivities by 5% or less, with a coefficient's size taken as at least 86 μV/K and at most 500.", "A null Seebeck coefficient at one doping is where the Fermi level would lie over 0.5 eV beyond the gap, which wasn't calculated."]}, "run_times": {"this_property": ["r²SCAN+SOC single point with band energies, 2 runs (22 atoms, 24 k-points): 16 s (bands at 24 k-points) and 22 s (bands at 37 k-points) on 16 vCPUs.", "r²SCAN+SOC single point with band energies (22 atoms, 24 k-points, bands at 167 k-points): 76 s on 16 vCPUs (Intel Xeon).", "BoltzTraP2, band interpolation and Boltzmann transport, 2 runs (22 atoms, 8 bands): 12 s (97 irreducible k-points) and 14 s (202 irreducible k-points) on 4 vCPUs (AMD EPYC).", "BoltzTraP2, band interpolation and search for valleys (22 atoms, 8 bands, 41 irreducible k-points): 2 s on 4 vCPUs (AMD EPYC).", "Together these used 32 vCPU-minutes."]}}